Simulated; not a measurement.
{"formula": "Sr3TeO6", "space_group": "P2_1/c", "property": "phonon spectrum", "method": {"name": "harmonic phonons by finite displacements in r²SCAN", "program": "The DFT code for the forces and phonopy 4.13 for the interpolation, with our own scripts for the force constants and sums", "known_error": "In our tests of r²SCAN on insulators without moments, the highest optical frequency at Γ, without any longitudinal shift, was typically 1.3% from the measured one (91 crystals) and the entropy at 298 K 1.2% (62), with nine in ten within about 6 and 4%, but one soft polar mode was 30% too low."}, "notes": ["The force constants are from frozen waves at 8 distinct wavevectors, on a superlattice that is at least 11 Å across.", "The LO–TO splitting is from Born charges and ε∞ found by perturbation theory with r²SCAN.", "The optical frequencies at Γ are without the shift of the longitudinal modes.", "The sums over the modes are given whether or not the crystal survives to each temperature, and leave out anharmonicity and thermal expansion.", "An instability between the calculated wavevectors could be missed, as could a weak one to a uniform strain.", "The Debye temperature is that of a Debye spectrum with the same mean frequency, and can lie far from the usual one, which rests on the sound waves.", "The dispersion's lines are in the reciprocal axes of the conventional cell, and run from Γ up to the wave that doubles the primitive cell. A point with * is interpolated, which is least sure for the lowest branches, and can make a real mode imaginary. At ζ = 0 the longitudinal modes have their shift for that direction.", "Wavevectors q are in the reciprocal axes of the conventional cell.", "The values leave out spin–orbit coupling.", "The remaining notes are on the crystal's structure and ground state.", "The gap in r²SCAN is typically 20 to 30% too narrow, by our tests."], "caution": "The crystal's structure or ground state is in some doubt; see the notes after the results.", "values": {"has_imaginary_modes": false, "highest_frequency_cm-1": 710, "optical_frequencies_at_gamma_cm-1": [83, 94, 99, 101, 102, 110, 111, 117, 123, 131, 132, 133, 146, 151, 154, 159, 170, 175, 178, 186, 189, 189, 200, 206, 213, 230, 240, 262, 284, 288, 301, 314, 331, 379, 383, 388, 394, 405, 415, 418, 419, 424, 426, 447, 460, 573, 588, 588, 604, 607, 616, 624, 633, 637, 655, 708, 708], "highest_longitudinal_frequency_at_gamma_cm-1": 710, "frequencies_at_zone_boundary_cm-1": {"q = (1/2, 0, 0)": [27, 56, 70, 73, 90, 91, 99, 99, 106, 113, 116, 118, 134, 135, 144, 151, 158, 161, 166, 166, 172, 181, 183, 186, 195, 198, 204, 207, 234, 239, 269, 280, 300, 304, 319, 319, 391, 394, 394, 398, 400, 402, 409, 421, 451, 452, 465, 471, 571, 572, 585, 586, 614, 615, 625, 632, 698, 703, 708, 709], "q = (0, 1/2, 1/2)": [51, 51, 84, 84, 85, 85, 92, 92, 98, 98, 122, 122, 141, 141, 151, 151, 166, 166, 170, 170, 176, 176, 183, 183, 195, 195, 207, 207, 229, 229, 276, 276, 309, 309, 326, 326, 388, 388, 400, 400, 403, 403, 416, 416, 446, 446, 459, 459, 573, 573, 586, 586, 614, 614, 632, 632, 702, 702, 707, 707], "q = (0, 0, 1/2)": [53, 53, 59, 59, 85, 85, 105, 105, 112, 112, 126, 126, 132, 132, 141, 141, 151, 151, 164, 164, 186, 186, 194, 194, 197, 197, 208, 208, 236, 236, 276, 276, 296, 296, 323, 323, 384, 384, 398, 398, 415, 415, 424, 424, 435, 435, 458, 458, 579, 579, 595, 595, 608, 608, 632, 632, 691, 691, 708, 708], "q = (1/2, 1/2, 0)": [58, 58, 77, 77, 92, 92, 97, 97, 101, 101, 113, 113, 132, 132, 139, 139, 147, 147, 159, 159, 180, 180, 192, 192, 200, 200, 205, 205, 230, 230, 289, 289, 308, 308, 319, 319, 386, 386, 396, 396, 407, 407, 417, 417, 455, 455, 464, 464, 583, 583, 606, 606, 616, 616, 636, 636, 671, 671, 709, 709], "q = (0, 1/2, 0)": [71, 71, 81, 81, 86, 86, 97, 97, 106, 106, 111, 111, 124, 124, 153, 153, 156, 156, 165, 165, 178, 178, 188, 188, 199, 199, 214, 214, 226, 226, 275, 275, 310, 310, 325, 325, 383, 383, 402, 402, 411, 411, 417, 417, 442, 442, 460, 460, 579, 579, 591, 591, 620, 620, 627, 627, 694, 694, 707, 707], "q = (1/2, 0, 1/2)": [72, 72, 78, 78, 86, 86, 95, 95, 106, 106, 108, 108, 130, 130, 144, 144, 154, 154, 165, 165, 180, 180, 191, 191, 199, 199, 206, 206, 232, 232, 282, 282, 298, 298, 316, 316, 391, 391, 397, 397, 400, 400, 416, 416, 451, 451, 472, 472, 574, 574, 595, 595, 616, 616, 622, 622, 695, 695, 709, 709], "q = (1/2, 1/2, 1/2)": [74, 74, 80, 80, 82, 82, 102, 102, 107, 107, 112, 112, 123, 123, 134, 134, 139, 139, 159, 159, 177, 177, 193, 193, 194, 194, 212, 212, 237, 237, 281, 281, 306, 306, 320, 320, 387, 387, 400, 400, 412, 412, 412, 412, 447, 447, 472, 472, 588, 588, 608, 608, 621, 621, 639, 639, 656, 656, 709, 709]}, "dispersion_cm-1": {"(ζ, 0, 0)": {"ζ = 0": [0, 0, 0, 83, 94, 101, 102, 103, 110, 112, 117, 123, 131, 132, 141, 146, 154, 159, 161, 170, 175, 178, 189, 189, 200, 206, 208, 230, 232, 240, 262, 285, 288, 301, 314, 331, 379, 387, 388, 405, 415, 415, 419, 425, 426, 447, 460, 469, 573, 588, 588, 604, 607, 624, 629, 637, 655, 706, 708, 708], "ζ = 1/4*": [49, 54, 61, 74, 82, 89, 95, 108, 108, 115, 120, 126, 129, 137, 139, 144, 150, 158, 165, 166, 173, 177, 179, 189, 198, 206, 208, 224, 230, 241, 268, 284, 297, 300, 315, 324, 384, 387, 390, 400, 409, 410, 415, 422, 437, 452, 464, 470, 572, 580, 586, 601, 609, 612, 626, 631, 686, 703, 708, 709], "ζ = 1/2": [27, 56, 70, 73, 90, 91, 99, 99, 106, 113, 116, 118, 134, 135, 144, 151, 158, 161, 166, 166, 172, 181, 183, 186, 195, 198, 204, 207, 234, 239, 269, 280, 300, 304, 319, 319, 391, 394, 394, 398, 400, 402, 409, 421, 451, 452, 465, 471, 571, 572, 585, 586, 614, 615, 625, 632, 698, 703, 708, 709]}, "(0, ζ, 0)": {"ζ = 0": [0, 0, 0, 84, 94, 99, 101, 104, 110, 111, 117, 123, 131, 132, 133, 146, 151, 154, 165, 175, 178, 180, 186, 189, 189, 205, 213, 230, 235, 240, 262, 284, 289, 301, 314, 331, 383, 388, 394, 405, 411, 418, 419, 425, 426, 447, 455, 467, 573, 588, 588, 604, 616, 622, 633, 634, 655, 706, 708, 708], "ζ = 1/4*": [41, 48, 72, 84, 85, 91, 101, 103, 109, 115, 119, 121, 121, 128, 138, 142, 147, 159, 164, 168, 175, 182, 183, 194, 197, 201, 210, 227, 227, 236, 267, 282, 297, 309, 318, 328, 383, 387, 396, 405, 408, 416, 418, 421, 430, 452, 453, 465, 575, 583, 587, 603, 618, 623, 624, 631, 673, 704, 707, 708], "ζ = 1/2": [71, 71, 81, 81, 86, 86, 97, 97, 106, 106, 111, 111, 124, 124, 153, 153, 156, 156, 165, 165, 178, 178, 188, 188, 199, 199, 214, 214, 226, 226, 275, 275, 310, 310, 325, 325, 383, 383, 402, 402, 411, 411, 417, 417, 442, 442, 460, 460, 579, 579, 591, 591, 620, 620, 627, 627, 694, 694, 707, 707]}, "(0, 0, ζ)": {"ζ = 0": [0, 0, 0, 83, 94, 101, 102, 104, 110, 115, 117, 123, 131, 132, 145, 146, 152, 154, 159, 170, 175, 182, 189, 189, 200, 206, 212, 229, 230, 240, 262, 285, 288, 301, 314, 331, 379, 388, 394, 405, 415, 417, 419, 425, 426, 447, 457, 460, 573, 588, 588, 607, 607, 624, 631, 637, 655, 704, 708, 708], "ζ = 1/4*": [29, 31, 59, 74, 81, 86, 102, 107, 108, 116, 124, 127, 128, 139, 145, 146, 153, 155, 157, 166, 173, 187, 188, 190, 199, 206, 209, 220, 232, 240, 267, 283, 291, 300, 317, 329, 381, 387, 395, 402, 415, 415, 423, 424, 427, 444, 457, 460, 574, 585, 589, 607, 608, 610, 631, 633, 672, 701, 708, 708], "ζ = 1/2": [53, 53, 59, 59, 85, 85, 105, 105, 112, 112, 126, 126, 132, 132, 141, 141, 151, 151, 164, 164, 186, 186, 194, 194, 197, 197, 208, 208, 236, 236, 276, 276, 296, 296, 323, 323, 384, 384, 398, 398, 415, 415, 424, 424, 435, 435, 458, 458, 579, 579, 595, 595, 608, 608, 632, 632, 691, 691, 708, 708]}}, "density_of_states": {"bin_width_cm-1": 40, "percent_of_modes": [0, 6, 13, 12, 11, 8, 2, 6, 2, 6, 8, 6, 0, 0, 6, 8, 1, 6]}, "mean_frequency_cm-1": 313, "mean_frequency_by_element_cm-1": {"Sr": 142, "Te": 260, "O": 407}, "debye_temperature_of_the_mean_frequency_K": 600, "widest_gap_cm-1": 93, "branch_groups": [{"branches": 30, "range_cm-1": [0, 242], "kinetic_energy_percent": {"Sr": 58, "O": 29, "Te": 13}}, {"branches": 6, "range_cm-1": [262, 331], "kinetic_energy_percent": {"O": 92}}, {"branches": 12, "range_cm-1": [379, 478], "kinetic_energy_percent": {"O": 87, "Te": 12}}, {"branches": 8, "range_cm-1": [571, 639], "kinetic_energy_percent": {"O": 95}}, {"branches": 4, "range_cm-1": [655, 710], "kinetic_energy_percent": {"O": 95}}], "zero_point_energy_meV_per_atom": 58.1, "vibrational_free_energy_meV_per_atom": {"50 K": 58, "100 K": 56, "200 K": 44, "298 K": 23, "600 K": -76, "1000 K": -264}, "vibrational_entropy_J_per_K_mol_atoms": {"50 K": 2.0, "100 K": 6.8, "200 K": 16.0, "298 K": 23.4, "600 K": 38.8, "1000 K": 51.0}, "isochoric_heat_capacity_J_per_K_mol_atoms": {"50 K": 4.3, "100 K": 9.9, "200 K": 16.6, "298 K": 20.0, "600 K": 23.4, "1000 K": 24.4}, "isochoric_specific_heat_at_298_K_J_per_g_K": 0.412, "mean_on_site_force_constant_N_per_m": {"Sr": 125, "Te": 736, "O": 189}, "rms_displacement_along_one_axis_at_298_K_Å": {"Sr": 0.087, "Te": 0.058, "O": 0.101}, "rms_displacement_along_one_axis_at_0_K_Å": {"Sr": 0.041, "Te": 0.028, "O": 0.061}, "rms_displacement_by_axis_at_298_K_Å": {"Sr": {"a": 0.087, "b": 0.084, "c": 0.088}, "Te": {"a": 0.059, "b": 0.058, "c": 0.058}, "O": {"a": 0.1, "b": 0.099, "c": 0.103}}}, "structure": {"cell": {"a": 5.866, "b": 6.054, "c": 10.222, "beta": 124.85}, "sites": [["Sr", "2a", 0, 0, 0], ["Sr", "4e", 0.2605, 0.047, 0.7476], ["Te", "2d", 0.5, 0, 0.5], ["O", "4e", 0.185, 0.0423, 0.2816], ["O", "4e", 0.2768, 0.6779, 0.0433], ["O", "4e", 0.3895, 0.2374, 0.0602]], "relaxed_in": "r²SCAN", "starting_structure": "a calculated one from the Materials Project"}, "ground_state": {"method": "r²SCAN", "program": "dft", "energy_above_hull_meV_per_atom": 6, "magnetic_order": "none"}, "notes_on_the_results": {"notes": ["The zone's boundary is listed only where a wave doubles the cell. The softest mode there has 64% of its kinetic energy on Sr and 36% on O. O moves furthest.", "The remaining notes are on the crystal's structure and ground state.", "The crystal lies 6 meV per atom above another structure of this formula, a measured one (COD 8104520) in space group P-1."]}, "run_times": {"this_property": ["r²SCAN single point, 37 runs (20 atoms, 32 k-points): 22 to 43 s each on 4 vCPUs (Intel Xeon), summing to 18 min.", "r²SCAN single point, 109 runs (40 atoms, 16 k-points): 6 to 33 s each on 16 vCPUs, summing to 27 min.", "r²SCAN DFPT permittivity and Born charges with their ground state (20 atoms, 36 k-points, further k-points of its own for the field's response): 4 s on one H100 GPU.", "phonopy, phonon spectrum and thermal properties from given force constants (20 atoms): 12 s on 4 vCPUs (Intel Xeon).", "phonopy, phonon density of states from given force constants (20 atoms): 4 s on 4 vCPUs (Intel Xeon).", "phonopy, phonon dispersion from given force constants (20 atoms): 2 s on 4 vCPUs (Intel Xeon).", "Together these used 8.3 vCPU-hours and 4 s of an H100."]}}